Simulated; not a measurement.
{"formula": "V2Ni6Pd", "space_group": "C2/m", "property": "plasma frequency and Fermi velocity", "method": {"name": "r²SCAN", "program": "The DFT code and BoltzTraP2 26.3.1", "known_error": "In our tests on 28 metals, its plasma frequencies missed the measured ones by 13% in the median and were mostly too high, most of all in the magnets Fe and FeSn, at 1.7 and 2.6 times the measured."}, "notes": ["BoltzTraP2 interpolated the bands from 1528 irreducible k-points. The sums over the Fermi surface are at 300 K, without spin–orbit coupling. The plasma frequency is Drude's, unscreened. All electrons are taken to have one mean free path λ, which isn't calculated. Correlations that make electrons heavier are left out."], "values": {"plasma_frequency_eV": 2.87, "rms_fermi_velocity_1e5_m_per_s": 2.11, "resistivity_times_mean_free_path_1e-16_ohm_m2": 13.6, "lowest_plasma_frequency_eV": 2.49, "highest_plasma_frequency_eV": 3.09, "resistivity_times_mean_free_path_along_best_axis_1e-16_ohm_m2": 11.6, "resistivity_times_mean_free_path_along_worst_axis_1e-16_ohm_m2": 18.7}, "structure": {"cell": {"a": 8.071, "b": 3.518, "c": 7.609, "beta": 108.98}, "sites": [["V", "4i", 0.3199, 0, 0.7625], ["Ni", "4i", 0.0039, 0, 0.3382], ["Ni", "4i", 0.3334, 0, 0.1187], ["Ni", "4i", 0.3341, 0, 0.4462], ["Pd", "2a", 0, 0, 0]], "relaxed_in": "r²SCAN", "starting_structure": "a calculated one from the Alexandria database"}, "ground_state": {"method": "r²SCAN", "program": "dft", "energy_above_hull_meV_per_atom": 46, "magnetic_order": "none"}, "notes_on_the_results": {"notes": ["The plasma frequency is 3.09 eV at 6° from c, 3.00 along b and 2.49 at 6° from the normal to the bc plane, with a root mean square of 2.87. On their own k-mesh, these sums have 0.81 states per eV and atom at the Fermi level.", "The resistivity times λ is 11.6 × 10⁻¹⁶ Ω m² at 6° from c, 12.4 along b and 18.7 at 6° from the normal to the bc plane, with a harmonic mean of 13.6."]}, "run_times": {"this_property": ["r²SCAN single point with band energies, 6 runs (9 atoms, 480 k-points): from 12 s to 18 s (both of those: bands at 764 k-points) on 16 vCPUs (AMD EPYC), summing to 89 s.", "BoltzTraP2, band interpolation and Boltzmann transport, 3 runs (9 atoms, 8 bands): from 4 s (198 irreducible k-points) to 10 s (1,528 irreducible k-points) on 4 vCPUs (Intel Xeon), summing to 19 s.", "Together these used 25 vCPU-minutes."]}}